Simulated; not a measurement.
{"formula": "SrLaCoRuO6", "space_group": "Pc", "property": "refractive index and optical absorption", "method": {"name": "r²SCAN+U by independent particles, moved to HSE06's gap, without excitons, local fields, phonons or spin–orbit coupling", "program": "dft", "known_error": "We have no test on magnets, and in our tests on 54 other crystals with direct gaps over 1.2 eV, it missed the refractive index measured below the gap by 3% on average."}, "notes": ["In a magnet one shift for all transitions is crude, and those within an ion's own shell, which colour many such crystals, are missing. r²SCAN+U misplaces the f levels of La, so the transitions from or to them are unreliable.", "The onsets share the error of HSE06's gap. In our tests on 44 magnetic insulators of 3d metals, HSE06 missed the measured gap, mostly an edge of absorption, by 0.7 eV on average, and was usually too wide.", "The remaining notes are on the crystal's structure and ground state.", "r²SCAN+U can choose the wrong magnetic order, or give one to a crystal that really has none."], "caution": "Some of these results are doubtful; see the notes after them.", "values": {"refractive_index_at_long_wavelengths": 2.47, "electronic_permittivity": 6.08, "refractive_index_at_589_nm": 2.79, "refractive_index_at_589_nm_by_polarisation": {"along a": 2.74, "perpendicular to the ab plane": 2.8, "along b": 2.84}, "birefringence_at_long_wavelengths": 0.03, "birefringence_at_589_nm": 0.106, "abbe_number": null, "onset_of_direct_absorption_at_1_per_μm_eV": 2.36, "onset_above_band_gap_eV": 0.15, "onset_of_direct_absorption_at_10_per_μm_eV": 2.48, "direct_absorption_at_589_nm_per_μm": 0, "efficiency_of_an_ideal_solar_cell_0.5_μm_thick_by_direct_absorption_percent": 14.8}, "structure": {"cell": {"a": 5.584, "b": 5.616, "c": 9.657, "beta": 125.42}, "sites": [["Sr", "2a", 0, 0.2181, 0], ["La", "2a", 0.4858, 0.2894, 0.4994], ["Co", "2a", 0.2447, 0.2471, 0.7489], ["Ru", "2a", 0.746, 0.2483, 0.2501], ["O", "2a", 0.0642, 0.0451, 0.2898], ["O", "2a", 0.4392, 0.464, 0.2153], ["O", "2a", 0.5031, 0.0309, 0.7107], ["O", "2a", 0.5632, 0.2652, 0.0071], ["O", "2a", 0.9073, 0.2392, 0.4927], ["O", "2a", 0.9931, 0.4787, 0.7859]], "relaxed_in": "r²SCAN+U (U = 2.3 eV on Co)", "starting_structure": "a calculated one from the Alexandria database"}, "ground_state": {"method": "r²SCAN+U", "program": "dft", "energy_above_hull_meV_per_atom": 0, "magnetic_order": "antiferromagnetic"}, "notes_on_the_results": {"notes": ["Every transition is moved up by 0.93 eV, which makes the least direct gap 2.22 eV, as in HSE06. That is also its band gap, to within 0.02 eV.", "The transition across r²SCAN+U's least direct gap is forbidden or nearly so: its Kane energy 2|p|²/m is under 0.01 eV. The first transition at that point whose mean Kane energy is 1 eV or more lies 2.02 eV higher.", "Some polarisation reaches 1 per μm at 2.30 eV, and at 2.41 eV all of them do, a spread of 0.10 eV. The first polarisation lies at 21° from c and the last at 20° from a, 84° apart.", "Up to 9 eV, the mean ε₂, smoothed by 0.1 eV, has peaks of 5.0 at 2.7 eV and 4.8 at 4.2 eV.", "The mean index rises by 0.6435 from 656 to 486 nm, for an Abbe number of 2.8, which doesn't count, since the crystal absorbs at or near those wavelengths.", "Sunlight (AM1.5G) offers 10.5 mA/cm² above the band gap of 2.21 eV, of which a film 500 nm thick on a mirror, with no reflection at its front, absorbs 8.4. With only the radiative loss of a perfect absorber with that gap, a film's efficiency would be 14.8%.", "HSE06 can hold up moments and open a false gap in a compound of a 4d or 5d metal that is really a metal, as many ruthenates and molybdates are.", "The remaining notes are on the crystal's structure and ground state.", "The crystal has moments on Ru, which has no U, and in our tests on such compounds the gap in r²SCAN+U was typically a third of HSE06's.", "The ground state leaves out spin–orbit coupling, which is strong on Ru, and can change or remove the moments, and with them the order and any gap."]}, "run_times": {"this_property": ["HSE06 single point with band energies (40 atoms, 16 k-points, bands at 2 k-points, spin-polarised): 2.4 min on 32 vCPUs (AMD EPYC).", "r²SCAN+U single point with independent-particle optics, 2 runs (40 atoms, 80 k-points, spin-polarised): 3.8 min (1 k-point for the optics, 158 empty bands) and 92 min (218 empty bands, k·p interpolation between the k-points) on 16 vCPUs (AMD EPYC).", "Together these used 27 vCPU-hours."]}}